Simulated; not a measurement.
{"formula": "Ba2SrBN3", "space_group": "P4/mmm", "property": "surface energy and band edges", "of": {"face": "(1 1 0)", "termination": "Ba2SrBN3, with Ba2SrBN3 at 2.85 Å beneath it as cut"}, "method": {"name": "r²SCAN on a slab, with HSE06 for the band edges that are marked so", "program": "dft", "known_error": "In our tests on ten faces, ionisation energies were on average 0.4 eV off in HSE06 and 0.8 in r²SCAN, and up to 1.1 and 1.7 too low (MgO), and seven faces' affinities 0.3 and 0.4 eV off on average, and up to 0.9 and 1.2; the surface energy is untested."}, "notes": ["The cut breaks 8.2 Ba–N (2.88 Å) and 4.1 Sr–N (2.85 Å) bonds per nm², for the two new faces together.", "The slab is bare and stoichiometric. A learned potential (PET-OMat) chose its cut and starting positions, from which r²SCAN relaxed it, with its middle held. A reconstruction may have been missed.", "The remaining notes are on the crystal's structure and ground state.", "The gap in r²SCAN is typically 20 to 30% too narrow, by our tests."], "values": {"surface_energy_J_per_m2": 0.4, "ionisation_energy_eV": 2.26, "electron_affinity_eV": 1.13, "ionisation_energy_hse06_eV": 2.66, "electron_affinity_hse06_eV": 0.85, "gap_at_face_eV": 1.13, "tensile_surface_stress_averaged_over_directions_N_per_m": 1.3, "outer_atoms_move_out_from_slab_middle_A": {"Ba": 0.11, "Sr": -0.33, "B": -0.02, "N": {"least": -0.34, "greatest": -0.07}}}, "structure": {"cell": {"a": 4.027, "c": 8.561}, "sites": [["Ba", "2g", 0, 0, 0.2906], ["Sr", "1c", 0.5, 0.5, 0], ["B", "1d", 0.5, 0.5, 0.5], ["N", "1a", 0, 0, 0], ["N", "2h", 0.5, 0.5, 0.342]], "relaxed_in": "r²SCAN", "starting_structure": "a calculated one, made by putting other elements into a structure from the Materials Project or the Crystallography Open Database and relaxing it with the learned potential PET-OMat", "slab": {"atoms": 42, "thickness_A": 17.1, "surface_cell": {"a": 5.7, "b": 8.56, "gamma": 90.0}}}, "ground_state": {"method": "r²SCAN", "program": "dft", "energy_above_hull_meV_per_atom": 11, "magnetic_order": "none"}, "run_times": {"this_property": ["The learned potential PET-OMat, first guess at the structure, which DFT may not use (7 atoms): 9 s on 4 vCPUs (AMD EPYC).", "The learned potential PET-OMat, screening and relaxations of candidate slabs, 3 runs (at most 128 atoms): from 79 s (1 face) to 6.0 min (13 faces) on 16 vCPUs (AMD EPYC), summing to 9.4 min.", "r²SCAN relaxation in a fixed cell, 6 runs (cell with vacuum): from 15 s (28 atoms, 6 k-points, 6 steps) to 75 s (84 atoms, 9 k-points, 8 steps) on 16 vCPUs (AMD EPYC), summing to 3.5 min.", "r²SCAN single point, 6 runs: from 7 s (7 atoms, 108 k-points) to 30 s (56 atoms, 4 k-points, cell with vacuum) on 4 vCPUs (AMD EPYC), summing to 1.9 min.", "r²SCAN single point, 6 runs (cell with vacuum): from 13 s (42 atoms, 12 k-points) to 44 s (84 atoms, 12 k-points) on 16 vCPUs, summing to 2.7 min.", "r²SCAN single point with band energies, 3 runs (cell with vacuum): from 22 s (42 atoms, 12 k-points, bands at 22 k-points) to 79 s (84 atoms, 16 k-points, bands at 15 k-points) on 16 vCPUs (AMD EPYC), summing to 2.9 min.", "r²SCAN single point with band energies, 2 runs (7 atoms, bands at 1 k-point): 5 s (75 k-points) and 6 s (128 k-points) on 4 vCPUs (AMD EPYC).", "HSE06 single point with band energies (7 atoms, 128 k-points, bands at 1 k-point): 14 s on 16 vCPUs (AMD EPYC).", "HSE06 single point, 3 runs (cell with vacuum): from 29 s (28 atoms, 6 k-points) to 78 s (56 atoms, 4 k-points) on 16 vCPUs (AMD EPYC), summing to 3.0 min.", "Together these used 6.0 vCPU-hours.", "These runs were for 3 cuts of its faces together."]}}